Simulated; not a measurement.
{"formula": "TiS2", "space_group": "I4/m", "property": "band gap", "method": {"name": "HSE06, without phonons or spin–orbit coupling, but for the values that name the coupling", "program": "dft", "known_error": "In our tests on 27 semiconductors to which it gave under 1 eV, HSE06 missed the measured gap by 0.2 eV on average."}, "notes": ["HSE06's band edges were sought on its k-mesh, at points where the ground state's bands lie at or near their edges, and where its own levels pointed to a narrower gap. So a place that symmetry doesn't fix is usually taken from those bands, and is only rough.", "Coordinates of k are in the reciprocal axes of the conventional cell."], "values": {"band_gap_eV": 0.99, "gap_type": "indirect", "valence_top_at": "Γ", "conduction_bottom_at": "near k = (0.18, 0.68, 0)", "least_direct_gap_eV": 1.1, "least_direct_gap_at": "near k = (0.23, 0.51, 0)", "band_gap_with_spin_orbit_eV": 0.98}, "measured": ["Measured on TiS2 (CdI2 type, P-3m1): band gap 0.3 eV (single crystal).", "Measured on TiS2 (C6, P-3m1): optical gap 0.7 eV (298 K, Ti1+xS2, x near 0)."], "structure": {"cell": {"a": 12.573, "c": 3.424}, "sites": [["Ti", "8h", 0.166, 0.3316, 0], ["S", "8h", 0.0385, 0.666, 0], ["S", "8h", 0.3043, 0.6472, 0]], "relaxed_in": "r²SCAN", "starting_structure": "a calculated one from the Open Quantum Materials Database"}, "ground_state": {"method": "r²SCAN", "program": "dft", "energy_above_hull_meV_per_atom": 55, "band_gap_eV": 0.52, "magnetic_order": "none"}, "notes_on_the_results": {"notes": ["The gap with spin–orbit coupling is HSE06's, less the 0.01 eV that the coupling takes from the gap in r²SCAN on this structure.", "The remaining notes are on the crystal's structure and ground state.", "The crystal lies 55 meV per atom above another structure of this formula, one from the Materials Project in space group P-3m1."]}, "run_times": {"this_property": ["HSE06 single point with band energies (12 atoms, 81 k-points, bands at 8 k-points): 24 s on 16 vCPUs (AMD EPYC).", "HSE06 single point (12 atoms, 81 k-points): 17 s on 16 vCPUs (AMD EPYC).", "r²SCAN+SOC single point with band energies (12 atoms, 81 k-points, with a search for the band edges over many further k-points): 9 s on 16 vCPUs (AMD EPYC).", "Together these used 13 vCPU-minutes.", "Of these, the runs added for a study of the band edges with spin–orbit coupling (methods run: r²SCAN+SOC) used 2.4 vCPU-minutes.", "A calculation may also rest on runs that weren't added for it."]}}